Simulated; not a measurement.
{"formula": "KOH·H2O", "space_group": "P2_1/c", "property": "spin–orbit splittings at the band edges", "method": {"name": "r²SCAN with spin–orbit coupling", "program": "dft", "known_error": "In our tests on 11 semiconductors with no atom heavier than tellurium, r²SCAN's split-off energies were typically 5% under the measured ones (in Carrier and Wei, arXiv:cond-mat/0403409), while its gaps are usually too narrow, and its spin splittings have had only one test against measurement (Sakano et al., arXiv:1205.3005)."}, "notes": ["The bands, and so the gap, were made self-consistent with spin–orbit coupling, with no atom moved.", "The crystal has an inversion, which with time reversal keeps every level twofold, so no band's spins are split.", "Coordinates of k are in the reciprocal axes of the conventional cell.", "The remaining notes are on the crystal's structure and ground state.", "The gap in r²SCAN is typically 20 to 30% too narrow, by our tests."], "values": {"r²SCAN_gap_without_the_coupling_eV": 5.17, "r²SCAN_gap_with_the_coupling_eV": 5.17, "valence_top_at": "zone-boundary point k = (0.5, 0, 0)", "conduction_bottom_at": "Γ", "valence_spin_splitting_meV": 0, "valence_spin_splitting_coefficient_α_eV_Å": 0, "conduction_spin_splitting_meV": 0, "conduction_spin_splitting_coefficient_α_eV_Å": 0}, "structure": {"cell": {"a": 5.817, "b": 5.734, "c": 7.827, "beta": 109.53}, "sites": [["K", "4e", 0.2031, 0.2448, 0.4248], ["O", "4e", 0.1552, 0.7438, 0.4142], ["O", "4e", 0.4448, 0.6368, 0.7372], ["H", "4e", 0.269, 0.701, 0.5399], ["H", "4e", 0.2685, 0.7089, 0.8462], ["H", "4e", 0.488, 0.0271, 0.2469]], "relaxed_in": "r²SCAN", "starting_structure": "a calculated one from the Materials Project"}, "ground_state": {"method": "r²SCAN", "program": "dft", "energy_above_hull_meV_per_atom": 0, "magnetic_order": "none"}, "notes_on_the_results": {"notes": ["Without the coupling, neither edge is a threefold level that lies clear of the other bands, so no split-off energy is given."]}, "run_times": {"this_property": ["r²SCAN+SOC single point with band energies (24 atoms, 36 k-points, with a search for the band edges over many further k-points): 10 s on 16 vCPUs (AMD EPYC)."]}}